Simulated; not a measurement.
{"formula": "C12H13N3O5", "space_group": "P-1", "property": "relaxed structure and formation energy", "method": {"name": "r²SCAN+rVV10", "program": "dft", "known_error": "On molecular and organic crystals with hydrogen in our tests, none with a Hubbard U, it put 14 formation energies 0.1 eV per atom below their measured enthalpies, and made volumes 5% too small, on average. Its competing phases and elements may have used any of our builds. Put on one zero, their energies agreed within 0.13 meV per atom in nine of ten, but about one magnetic run in fifty ended in another state."}, "notes": ["The hull is built from a list of measured and predicted phases of these elements, in the same method. Most of those were relaxed by a learned potential and then loosely by DFT, which in a few left the potential's cell as it was.", "The formation energy leaves out zero-point energy, which matters with so much hydrogen, and in our tests those of compounds rich in N–H bonds lay 0.06 to 0.19 eV per atom below their measured enthalpies.", "The cohesive energy is relative to free atoms, and not to free molecules.", "An organic compound can lie far above the hull and still keep, since its bonds change only over high barriers.", "The groups are judged by their atoms' distances, and leave out bonds to metals.", "A label such as C1 counts that element's sites, in the structure's order.", "The formation energy is relative to graphite, H₂ molecules, O₂ molecules and N₂ molecules.", "Our list of phases has no other structure of this formula, so none was compared.", "In a crystal of molecules, the gap in r²SCAN+rVV10 was typically 35 to 45% narrower than by G₀W₀ in our tests."], "values": {"formation_energy_eV_per_atom": -0.261, "energy_above_hull_meV_per_atom": 301, "cohesive_energy_eV_per_atom": 4.85, "band_gap_eV": 3.37, "gap_is_direct": true, "least_direct_gap_eV": 3.37, "density_g_per_cm3": 1.6, "volume_Å3_per_atom": 8.76, "magnetic_order": "none", "covalent_groups_of_non_metals_per_formula_unit": {"C12H13N2O2": 1, "NO3": 1}, "dimensions_of_bonding": 0, "is_polar": false, "nearest_neighbours_Å": {"H–O": 1.02, "H–N": 1.04, "C–H": 1.08, "C–O": 1.23, "O–N": 1.23, "C–N": 1.34, "C–C": 1.38}, "neighbours": {"C1, C6, C9 and C11": "1 H at 1.08 Å and 2 C at 1.38 to 1.41 Å (C–C–C 120 to 121°)", "C2 and C7": "1 N at 1.34 Å and 2 C at 1.41 to 1.48 Å", "C3, C4 and C10": "3 C at 1.39 to 1.47 Å", "C5 and C8": "3 H at 1.09 Å and 1 C at 1.48 Å", "C12": "2 O at 1.23 and 1.32 Å (123° apart) and 1 C at 1.47 Å", "H1, H2, H3, H4, H5, H7, H8, H9, H10 and H13": "1 C at 1.08 to 1.09 Å", "H6 and H11": "1 N at 1.04 to 1.05 Å, facing 1 O at 1.64 to 1.73 Å (N–H···O 167 to 176°)", "H12": "1 O at 1.02 Å, facing 1 O at 1.56 Å (O–H···O 177°)", "O1, O3 and O5": "1 N at 1.23 to 1.27 Å", "O2": "1 C at 1.23 Å", "O4": "1 H at 1.02 Å and 1 C at 1.32 Å", "N1 and N2": "1 H at 1.04 to 1.05 Å, 1 C at 1.34 Å and 1 N at 1.34 Å (C–N–N 110°)", "N3": "3 O (1 at 1.23, 1 at 1.26 and 1 at 1.27 Å)"}, "lowest_mixture_of_other_formulas": [{"formula": "(NH4)2CO3·H2O", "space_group": "Pnma", "share_of_atoms": 0.515, "formation_energy_eV_per_atom": -0.855, "structure_is_from": "OQMD"}, {"formula": "C", "share_of_atoms": 0.318}, {"formula": "NH4CH2O2N", "space_group": "Ibam", "share_of_atoms": 0.167, "formation_energy_eV_per_atom": -0.731, "structure_is_from": "the Materials Project"}], "energy_above_that_mixture_meV_per_atom": 301}, "structure": {"cell": {"a": 7.342, "b": 8.529, "c": 10.464, "alpha": 72.35, "beta": 69.73, "gamma": 75.59}, "sites": [["C", "2i", 0.0072, 0.237, 0.1564], ["C", "2i", 0.0306, 0.2618, 0.5025], ["C", "2i", 0.0365, 0.3082, 0.3602], ["C", "2i", 0.0758, 0.7463, 0.705], ["C", "2i", 0.0927, 0.841, 0.3718], ["C", "2i", 0.0919, 0.8221, 0.9053], ["C", "2i", 0.1825, 0.411, 0.2916], ["C", "2i", 0.2513, 0.5014, 0.1433], ["C", "2i", 0.2625, 0.7917, 0.63], ["C", "2i", 0.2761, 0.8683, 0.8301], ["C", "2i", 0.3603, 0.8537, 0.6913], ["C", "2i", 0.3755, 0.9291, 0.9019], ["H", "2i", 0.0255, 0.8834, 0.2867], ["H", "2i", 0.025, 0.8347, 1.0122], ["H", "2i", 0.1159, 0.949, 0.3956], ["H", "2i", 0.1334, 0.5315, 0.095], ["H", "2i", 0.1528, 0.2655, 0.0962], ["H", "2i", 0.1979, 0.3227, 0.6074], ["H", "2i", 0.2383, 0.7699, 0.3345], ["H", "2i", 0.3, 0.6156, 0.135], ["H", "2i", 0.3333, 0.7751, 0.5243], ["H", "2i", 0.3748, 0.4249, 0.0839], ["H", "2i", 0.3693, 0.4843, 0.3764], ["H", "2i", 0.3992, 0.9859, 0.1146], ["H", "2i", 0.5034, 0.8898, 0.6325], ["O", "2i", 0.2005, 0.2894, 0.7699], ["O", "2i", 0.3039, 0.9302, 0.0272], ["O", "2i", 0.3853, 0.3562, 0.8618], ["O", "2i", 0.4555, 0.0215, 0.1757], ["O", "2i", 0.4535, 0.4064, 0.6349], ["N", "2i", 0.1662, 0.3315, 0.5146], ["N", "2i", 0.2561, 0.4224, 0.3885], ["N", "2i", 0.347, 0.3507, 0.7578]], "relaxed_in": "r²SCAN+rVV10", "before_relaxation": {"source": "a measured one from the Crystallography Open Database", "space_group": "P-1", "cell": {"a": 7.427, "b": 8.957, "c": 10.461, "alpha": 72.81, "beta": 70.22, "gamma": 78.07}, "sites": [["C", "2i", 0.0096, 0.2322, 0.1595], ["C", "2i", 0.0343, 0.2628, 0.4989], ["C", "2i", 0.0378, 0.3113, 0.3602], ["C", "2i", 0.0744, 0.7451, 0.706], ["C", "2i", 0.0796, 0.8427, 0.3749], ["C", "2i", 0.089, 0.8255, 0.9031], ["C", "2i", 0.1772, 0.416, 0.2912], ["C", "2i", 0.2402, 0.5079, 0.142], ["C", "2i", 0.2632, 0.782, 0.6348], ["C", "2i", 0.2756, 0.864, 0.8311], ["C", "2i", 0.3616, 0.8426, 0.6958], ["C", "2i", 0.3756, 0.9245, 0.9019], ["H", "2i", 0.0086, 0.8806, 0.3054], ["H", "2i", 0.0293, 0.839, 0.9955], ["H", "2i", 0.1021, 0.9325, 0.4005], ["H", "2i", 0.131, 0.535, 0.1036], ["H", "2i", 0.1371, 0.2568, 0.1096], ["H", "2i", 0.204, 0.331, 0.5896], ["H", "2i", 0.2035, 0.7847, 0.335], ["H", "2i", 0.2868, 0.6045, 0.1376], ["H", "2i", 0.3244, 0.7652, 0.5436], ["H", "2i", 0.3441, 0.4443, 0.0872], ["H", "2i", 0.347, 0.489, 0.377], ["H", "2i", 0.414, 0.994, 0.123], ["H", "2i", 0.4881, 0.8696, 0.6453], ["O", "2i", 0.2105, 0.2853, 0.7689], ["O", "2i", 0.2982, 0.9326, 0.0264], ["O", "2i", 0.3992, 0.3425, 0.862], ["O", "2i", 0.4546, 0.0335, 0.1713], ["O", "2i", 0.461, 0.4013, 0.6361], ["N", "2i", 0.1679, 0.3366, 0.5121], ["N", "2i", 0.2525, 0.4295, 0.3858], ["N", "2i", 0.3569, 0.3431, 0.7584]]}}, "measured": ["Measured at 123 K: a = 7.427 Å, b = 8.957 Å, c = 10.461 Å, α = 72.81°, β = 70.22° and γ = 78.07° (Bryant et al., Dalton transactions, 2015; COD 7035104). The relaxed volume is 6.9% smaller. In the measured cell, the relaxed fractional coordinates put every atom but H within 0.15 Å of its measured place, and every H within 0.27 Å. A measured place of H is often rough, above all where it was found with X-rays, which hardly see H and put it too near the atom that it is bonded to."], "notes_on_the_results": {"notes": ["DFT reaches this structure both by itself and after a learned potential has taken the relaxation's first steps. No distortion of lower symmetry was looked for, except any that an order of spins or orbitals brings, so the crystal may be unstable against one.", "Its volume ends 7% smaller than in the measured structure from which it began. The calculation leaves out thermal and zero-point expansion.", "The strongest bonds, judged by their lengths, form separate C₁₂H₁₃O₂N₂ and NO₃ groups, and the shortest contact between those is H–O at 1.56 Å. That joins two of one kind of part, and not parts of different kinds. Between atoms other than H it is O–O at 2.57 Å.", "No moments survive from a start with parallel spins.", "The band gap is direct, at the zone-boundary point k = (0.5, 0, 0.5). Here k is in the reciprocal axes of the conventional cell."]}, "run_times": {"relaxation_and_ground_state": ["The learned potential PET-MAD, first guess at the structure, which DFT may not use (66 atoms): 30 s on 4 vCPUs (Intel Xeon).", "r²SCAN+rVV10 single point, 2 runs (66 atoms, 18 k-points, spin-polarised): 9 to 19 s each on 16 vCPUs.", "r²SCAN+rVV10 relaxation, 5 runs (66 atoms): from 8 s (12 k-points, 2 steps) to 31 s (75 k-points, 2 steps) on 16 vCPUs, summing to 1.7 min.", "r²SCAN+rVV10 single point with band energies, 3 runs (66 atoms, 18 k-points): from 12 s (bands at 15 k-points) to 41 s (bands at 62 k-points) on 16 vCPUs, summing to 77 s.", "Together these used 57 vCPU-minutes."]}}